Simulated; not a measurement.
{"material": "amorphous Mg₀.₉Ba₀.₁O₁ on monolayer MoS₂", "family": "amorphous insulators on monolayer channels", "design": {"channel": "MoS2", "host": "Mg", "guest": "Ba", "share": 0.1, "nitrogen": 0}, "what": "one periodic stack of amorphous Mg₀.₉Ba₀.₁O₁ and monolayer MoS₂, with two interfaces", "formula": "Ba7Mg63Mo12H8O74S24", "method": "A stack is periodic, with one perfect trigonal prismatic sheet of 12 formula units between the two faces of a film of the insulator. The film was melted and quenched alone by the learned potential PET-MAD, with every mass set to 25 u, and four hydrogens on each face, which extra anions balance (two H₂O in an oxide). Restraints kept it within 21 Å, the anions apart, and each hydrogen on an anion near its face. That potential, with D3's dispersion, laid the sheet on the film and set the stack's height. Then r²SCAN+rVV10 relaxed its atoms for up to about eight steps at Γ, and r²SCAN at one other k-point lined up the sheet and the film's middle by the potentials at their atoms. The insulator's edges are medians over 6 cells of the glass alone, which PET-MAD quenched and r²SCAN relaxed. They are from PBE0 with 1/ε∞ of exact exchange, in one snapshot of PET-MAD's zero-point and 300 K vibrations. The sheet is cut from the 2H crystal, as r²SCAN+rVV10 relaxes that. Its edges are the free sheet's in HSE06, each moved as spin–orbit coupling moves r²SCAN's. The code is our DFT code, but for the crystal, the spin–orbit shifts and the glass's ε∞, which are VASP's.", "check_against_measurements": {"summary": "This method failed its check, against 20 barriers for holes by photoemission on MoS₂ and WS₂ of one or more layers. A change of insulator was 1.31 eV off (root mean square), where 0.5 was allowed and predicting no change gives 1.28. The values were 1.0 eV off, and the worst, one each of TiO₂ and ZnO, 2.5 eV. Three changes of channel on silica were 0.95 eV off, against 0.57. Six conduction edges by internal photoemission were from 0.4 eV too low to 1.4 eV too high. These figures are from before hydrogen was tethered to the anions in the melt. The channel's gap, which the barrier for electrons subtracts, is unchecked, as are the density, the permittivity and the bonds.", "properties": {}}, "caveats": ["The barriers rest on the dipoles of the film's faces, which the potential and the assumed amount of hydrogen set, and the standard errors leave that out. The potential feels no long-range field, and nothing keeps a film unpolarised. So a stack's barriers are for the film's middle, between faces whose own can differ by 2 eV. An insulator that is grown on a sheet may meet it quite differently, and its screening of the sheet's gap isn't included.", "A stack has a gap if r²SCAN gives it over 0.3 eV at its one k-point. The others are averaged in, and the mean is unsound if they are the majority.", "By our own rule, a cell is partly crystallised if its cations' strongest Bragg peak is over half a perfect crystal's. Glassy ones have 0.15 to 0.4 of it, and some lie between.", "The hybrid's gaps of these glasses can miss those of real films by about 2 eV either way. Silica's is 9.9 eV against a measured 8.9 (Afanas'ev and Stesmans, 2000).", "The quick quench leaves defects in some films, such as molecules of water, or silicon with under four anions."], "this_stack": {"electron_barrier_ev": 3.02, "hole_barrier_ev": 0.41, "r2scan_gap_at_one_k_point_ev": 0.807}, "mean_of_all_stacks": {"electron_barrier_ev": 3.234, "hole_barrier_ev": 0.196, "percent_with_a_gap": 68.75}, "partly_crystallised": false, "strongest_bragg_peak_of_the_cations": 0.247, "closest_pair_across_without_hydrogen": {"atoms": "S–O", "angstrom": 2.68}, "hydrogens_on_no_anion": 0, "oxygens_with_two_or_more_hydrogens": 0, "quench_ps": 15.0, "structure_from_learned_potential": {"lattice_angstrom": [[11.0, 0.0, 0.0], [-5.5, 9.526, 0.0], [0.0, 0.0, 26.21]], "sites_fractional": [["Mo", 0.1627, 0.6582, 0.0524], ["S", 0.8315, 0.3268, 0.9933], ["S", 0.8318, 0.3285, 0.1121], ["Mo", 0.3319, 0.9937, 0.0513], ["S", 0.9978, 0.6594, 0.9928], ["S", 0.9978, 0.6607, 0.1117], ["Mo", 0.1646, 0.1598, 0.051], ["S", 0.832, 0.8273, 0.9929], ["S", 0.8323, 0.8264, 0.1115], ["Mo", 0.3302, 0.4926, 0.0519], ["S", 0.997, 0.1604, 0.993], ["S", 0.9998, 0.1613, 0.1112], ["Mo", 0.4988, 0.8269, 0.0521], ["S", 0.1623, 0.4923, 0.9933], ["S", 0.1651, 0.4935, 0.1119], ["Mo", 0.4975, 0.3261, 0.052], ["S", 0.1645, 0.9927, 0.992], ["S", 0.1656, 0.9942, 0.1098], ["Mo", 0.6651, 0.6601, 0.0521], ["S", 0.3317, 0.3267, 0.9921], ["S", 0.3296, 0.3248, 0.1104], ["Mo", 0.8332, 0.9934, 0.0528], ["S", 0.4988, 0.6607, 0.9928], ["S", 0.4978, 0.6607, 0.1107], ["Mo", 0.6659, 0.1615, 0.0528], ["S", 0.3299, 0.8243, 0.9932], ["S", 0.3304, 0.8263, 0.1103], ["Mo", 0.832, 0.4938, 0.0524], ["S", 0.4999, 0.1609, 0.9928], ["S", 0.4973, 0.1603, 0.1115], ["Mo", 0.9981, 0.826, 0.0518], ["S", 0.6651, 0.4933, 0.993], ["S", 0.6642, 0.4932, 0.1114], ["Mo", 0.9979, 0.3275, 0.0527], ["S", 0.6692, 0.9953, 0.9946], ["S", 0.6659, 0.994, 0.1118], ["Mg", 0.2279, 0.9491, 0.5867], ["O", 0.2454, 0.5263, 0.4155], ["O", 0.4319, 0.91, 0.4966], ["O", 0.4426, 0.7988, 0.3807], ["Mg", 0.1537, 0.1889, 0.5269], ["Mg", 0.0562, 0.4567, 0.4435], ["Mg", 0.3496, 0.6123, 0.3447], ["Mg", 0.9004, 0.84, 0.6538], ["Mg", 0.3131, 0.4952, 0.2556], ["O", 0.0048, 0.0251, 0.4228], ["Mg", 0.8535, 0.5132, 0.8438], ["Ba", 0.6215, 0.5107, 0.665], ["Mg", 0.7486, 0.7329, 0.8332], ["Mg", 0.7941, 0.0642, 0.6895], ["Mg", 0.5875, 0.4453, 0.7931], ["O", 0.8647, 0.7282, 0.4786], ["O", 0.7059, 0.0731, 0.7521], ["O", 0.0952, 0.9716, 0.6333], ["O", 0.6966, 0.9157, 0.2971], ["Ba", 0.6386, 0.5694, 0.5193], ["O", 0.9542, 0.4783, 0.5033], ["Mg", 0.0428, 0.3427, 0.6537], ["O", 0.6649, 0.6354, 0.7614], ["O", 0.4007, 0.3739, 0.4216], ["O", 0.7598, 0.87, 0.6855], ["Mg", 0.9036, 0.0873, 0.4665], ["O", 0.6472, 0.3565, 0.567], ["Mg", 0.4412, 0.1823, 0.6704], ["Ba", 0.1499, 0.2731, 0.3722], ["Mg", 0.5956, 0.8006, 0.42], ["O", 0.5202, 0.0377, 0.3175], ["Mg", 0.0589, 0.3989, 0.5453], ["O", 0.1746, 0.5259, 0.6786], ["O", 0.1702, 0.7482, 0.4373], ["Mg", 0.3186, 0.4312, 0.5972], ["Mg", 0.9447, 0.857, 0.539], ["Mg", 0.0692, 0.685, 0.3704], ["Ba", 0.8952, 0.0044, 0.237], ["O", 0.4661, 0.8248, 0.5977], ["O", 0.4487, 0.0804, 0.6057], ["O", 0.241, 0.5637, 0.5603], ["O", 0.6725, 0.5284, 0.8628], ["O", 0.2363, 0.0177, 0.849], ["O", 0.998, 0.6062, 0.2825], ["Mg", 0.5119, 0.403, 0.2633], ["Mg", 0.0146, 0.0962, 0.7605], ["Mg", 0.6093, 0.0632, 0.4638], ["Ba", 0.765, 0.0726, 0.8493], ["Mg", 0.0483, 0.9106, 0.8125], ["O", 0.4648, 0.9715, 0.2183], ["O", 0.988, 0.4539, 0.8417], ["Mg", 0.5488, 0.4957, 0.3748], ["Mg", 0.8436, 0.6413, 0.7541], ["O", 0.7596, 0.4408, 0.7765], ["O", 0.4764, 0.6776, 0.478], ["Mg", 0.4681, 0.2396, 0.4164], ["O", 0.933, 0.7107, 0.8207], ["Mg", 0.6985, 0.0503, 0.3479], ["Mg", 0.2221, 0.1497, 0.2594], ["O", 0.6032, 0.3572, 0.361], ["O", 0.2247, 0.8402, 0.3161], ["O", 0.8793, 0.93, 0.8007], ["O", 0.3586, 0.2809, 0.6354], ["Mg", 0.365, 0.6022, 0.7109], ["Mg", 0.6877, 0.8322, 0.7565], ["O", 0.6122, 0.8013, 0.8289], ["O", 0.7211, 0.0078, 0.4224], ["Mg", 0.8327, 0.5823, 0.2505], ["Mg", 0.2615, 0.9405, 0.4809], ["O", 0.4751, 0.8113, 0.7061], ["Mg", 0.5876, 0.803, 0.6459], ["O", 0.6833, 0.4038, 0.2525], ["Mg", 0.4042, 0.7336, 0.5343], ["Mg", 0.4233, 0.9265, 0.6561], ["O", 0.8084, 0.7223, 0.5937], ["Mg", 0.9634, 0.4276, 0.3161], ["O", 0.3694, 0.0124, 0.7119], ["Mg", 0.0072, 0.6724, 0.4828], ["Mg", 0.8594, 0.1267, 0.576], ["Mg", 0.3343, 0.4629, 0.4696], ["Mg", 0.3556, 0.0073, 0.2681], ["Mg", 0.869, 0.8138, 0.4139], ["O", 0.1149, 0.2763, 0.5941], ["Mg", 0.3392, 0.1106, 0.7735], ["Mg", 0.7009, 0.2484, 0.6194], ["Mg", 0.3725, 0.9296, 0.3672], ["Mg", 0.6789, 0.7312, 0.3102], ["O", 0.4169, 0.3121, 0.7594], ["Mg", 0.4288, 0.2424, 0.5648], ["Mg", 0.1297, 0.9876, 0.3808], ["Mg", 0.1297, 0.4086, 0.8482], ["O", 0.4474, 0.5907, 0.644], ["Mg", 0.5189, 0.8863, 0.2718], ["O", 0.2664, 0.089, 0.5291], ["O", 0.1012, 0.8079, 0.5371], ["Mg", 0.3971, 0.9797, 0.8531], ["O", 0.3764, 0.6951, 0.2673], ["O", 0.6426, 0.2883, 0.683], ["O", 0.8346, 0.7561, 0.264], ["O", 0.1391, 0.0146, 0.7495], ["O", 0.958, 0.7227, 0.6963], ["O", 0.0039, 0.1749, 0.693], ["O", 0.9412, 0.0337, 0.535], ["O", 0.534, 0.9962, 0.9009], ["Ba", 0.976, 0.6097, 0.608], ["O", 0.1618, 0.9572, 0.2307], ["O", 0.7961, 0.2499, 0.3323], ["O", 0.985, 0.7956, 0.3657], ["O", 0.3419, 0.8177, 0.8093], ["Mg", 0.3296, 0.721, 0.4408], ["O", 0.6404, 0.253, 0.4509], ["O", 0.3054, 0.5372, 0.7798], ["O", 0.222, 0.8025, 0.6394], ["O", 0.3185, 0.0418, 0.4111], ["O", 0.3079, 0.5378, 0.8815], ["O", 0.7009, 0.0601, 0.6264], ["Ba", 0.12, 0.6259, 0.7663], ["O", 0.4068, 0.2027, 0.2767], ["Mg", 0.1475, 0.1619, 0.6459], ["O", 0.5147, 0.1221, 0.8018], ["O", 0.3675, 0.3796, 0.5326], ["Mg", 0.0339, 0.8372, 0.2934], ["Mg", 0.1944, 0.673, 0.2759], ["Mg", 0.1565, 0.8991, 0.6925], ["Mg", 0.759, 0.3499, 0.3907], ["Mg", 0.5531, 0.0076, 0.5649], ["Mg", 0.6113, 0.2465, 0.3007], ["O", 0.9567, 0.4867, 0.3888], ["O", 0.1012, 0.2424, 0.8125], ["Mg", 0.2767, 0.3521, 0.7795], ["Mg", 0.4114, 0.6907, 0.8313], ["O", 0.0707, 0.2974, 0.4801], ["O", 0.4687, 0.5288, 0.313], ["Mg", 0.757, 0.3237, 0.514], ["Mg", 0.6727, 0.2434, 0.7534], ["O", 0.1685, 0.2809, 0.232], ["O", 0.9081, 0.3352, 0.6022], ["O", 0.4401, 0.4726, 0.2089], ["Mg", 0.2836, 0.6635, 0.6255], ["O", 0.7271, 0.1305, 0.5251], ["O", 0.676, 0.7019, 0.3856], ["O", 0.1631, 0.4809, 0.3078], ["Mg", 0.4845, 0.9502, 0.7588], ["O", 0.0933, 0.0525, 0.3133], ["H", 0.1617, 0.934, 0.1953], ["H", 0.5071, 0.5488, 0.1885], ["H", 0.4339, 0.9311, 0.1853], ["H", 0.196, 0.2986, 0.1966], ["H", 0.3163, 0.5466, 0.9178], ["H", 0.6247, 0.5016, 0.8951], ["H", 0.5099, 0.9196, 0.9237], ["H", 0.2387, 0.0839, 0.8736]]}, "structure_after_r2scan": {"lattice_angstrom": [[11.0, 0.0, 0.0], [-5.5, 9.526, 0.0], [0.0, 0.0, 26.21]], "sites_fractional": [["Mo", 0.1528, 0.6337, 0.0488], ["S", 0.8197, 0.3002, 0.9898], ["S", 0.8194, 0.3006, 0.1095], ["Mo", 0.3215, 0.9681, 0.048], ["S", 0.9856, 0.6327, 0.9891], ["S", 0.987, 0.6343, 0.1089], ["Mo", 0.154, 0.1345, 0.0485], ["S", 0.8197, 0.8007, 0.9895], ["S", 0.8212, 0.7998, 0.1093], ["Mo", 0.3199, 0.4673, 0.0492], ["S", 0.9855, 0.1338, 0.9897], ["S", 0.9882, 0.1343, 0.1091], ["Mo", 0.4879, 0.8018, 0.0485], ["S", 0.1509, 0.4654, 0.9901], ["S", 0.1537, 0.4682, 0.109], ["Mo", 0.4864, 0.3001, 0.0496], ["S", 0.1531, 0.9672, 0.9888], ["S", 0.1546, 0.9674, 0.1071], ["Mo", 0.6538, 0.634, 0.0495], ["S", 0.3209, 0.3013, 0.9892], ["S", 0.3193, 0.3002, 0.1086], ["Mo", 0.8206, 0.9668, 0.0501], ["S", 0.4882, 0.6344, 0.9896], ["S", 0.4867, 0.6357, 0.1079], ["Mo", 0.6534, 0.134, 0.0496], ["S", 0.3206, 0.8002, 0.9886], ["S", 0.3199, 0.8008, 0.1074], ["Mo", 0.8198, 0.467, 0.0496], ["S", 0.4888, 0.1355, 0.9892], ["S", 0.4859, 0.1334, 0.1089], ["Mo", 0.9866, 0.7998, 0.0487], ["S", 0.6531, 0.4666, 0.9903], ["S", 0.6529, 0.4669, 0.1094], ["Mo", 0.9858, 0.3004, 0.0498], ["S", 0.6569, 0.9687, 0.9905], ["S", 0.6533, 0.9669, 0.1094], ["Mg", 0.2316, 0.9568, 0.5883], ["O", 0.249, 0.533, 0.4164], ["O", 0.435, 0.9168, 0.4971], ["O", 0.4445, 0.8039, 0.3798], ["Mg", 0.1579, 0.1973, 0.5279], ["Mg", 0.0594, 0.4624, 0.4447], ["Mg", 0.3524, 0.6145, 0.3461], ["Mg", 0.9053, 0.8492, 0.6562], ["Mg", 0.3162, 0.4983, 0.2554], ["O", 0.0062, 0.0288, 0.4231], ["Mg", 0.8503, 0.5186, 0.8464], ["Ba", 0.6266, 0.5195, 0.6664], ["Mg", 0.746, 0.7441, 0.8363], ["Mg", 0.8, 0.0764, 0.6912], ["Mg", 0.5871, 0.457, 0.7952], ["O", 0.8672, 0.7344, 0.4794], ["O", 0.7111, 0.0847, 0.7542], ["O", 0.1011, 0.9811, 0.6363], ["O", 0.6978, 0.9193, 0.296], ["Ba", 0.6421, 0.5818, 0.5225], ["O", 0.9581, 0.4851, 0.5043], ["Mg", 0.0485, 0.3526, 0.6544], ["O", 0.6652, 0.6479, 0.765], ["O", 0.4037, 0.3796, 0.4203], ["O", 0.7675, 0.8828, 0.6888], ["Mg", 0.9061, 0.092, 0.4672], ["O", 0.6518, 0.3662, 0.5681], ["Mg", 0.4437, 0.1892, 0.6706], ["Ba", 0.1538, 0.277, 0.3756], ["Mg", 0.5983, 0.8067, 0.4201], ["O", 0.5218, 0.0412, 0.3142], ["Mg", 0.0634, 0.4068, 0.5463], ["O", 0.1775, 0.536, 0.6802], ["O", 0.1711, 0.7537, 0.4378], ["Mg", 0.324, 0.4403, 0.5977], ["Mg", 0.9477, 0.8646, 0.5403], ["Mg", 0.0686, 0.6866, 0.3717], ["Ba", 0.9031, 0.0124, 0.2404], ["O", 0.4706, 0.8327, 0.5992], ["O", 0.4518, 0.0882, 0.6069], ["O", 0.2458, 0.5715, 0.5613], ["O", 0.6707, 0.5378, 0.8656], ["O", 0.24, 0.0243, 0.8544], ["O", 0.0004, 0.6073, 0.2833], ["Mg", 0.5152, 0.4068, 0.2596], ["Mg", 0.0155, 0.098, 0.7617], ["Mg", 0.6131, 0.0697, 0.465], ["Ba", 0.783, 0.1011, 0.8473], ["Mg", 0.0512, 0.9178, 0.8175], ["O", 0.458, 0.9652, 0.2135], ["O", 0.9717, 0.441, 0.849], ["Mg", 0.5532, 0.5004, 0.3736], ["Mg", 0.8449, 0.6554, 0.7575], ["O", 0.7603, 0.4517, 0.7785], ["O", 0.481, 0.6859, 0.4782], ["Mg", 0.4715, 0.2449, 0.4163], ["O", 0.934, 0.7174, 0.8248], ["Mg", 0.6983, 0.0536, 0.3473], ["Mg", 0.2245, 0.1542, 0.2598], ["O", 0.6072, 0.3613, 0.3591], ["O", 0.2281, 0.8454, 0.3138], ["O", 0.8802, 0.9385, 0.8048], ["O", 0.3634, 0.2908, 0.6365], ["Mg", 0.3694, 0.6115, 0.7118], ["Mg", 0.6849, 0.8432, 0.7586], ["O", 0.6096, 0.8143, 0.8336], ["O", 0.7227, 0.0144, 0.422], ["Mg", 0.8346, 0.584, 0.2531], ["Mg", 0.2648, 0.9476, 0.4817], ["O", 0.4843, 0.8212, 0.7096], ["Mg", 0.5957, 0.8146, 0.6474], ["O", 0.6854, 0.4056, 0.248], ["Mg", 0.4092, 0.7419, 0.5351], ["Mg", 0.4283, 0.935, 0.6581], ["O", 0.8125, 0.7313, 0.5962], ["Mg", 0.9692, 0.4295, 0.3166], ["O", 0.3758, 0.0231, 0.7142], ["Mg", 0.0106, 0.6794, 0.4847], ["Mg", 0.8618, 0.1341, 0.577], ["Mg", 0.3423, 0.4718, 0.4696], ["Mg", 0.358, 0.0102, 0.2655], ["Mg", 0.8704, 0.817, 0.4141], ["O", 0.1191, 0.2846, 0.595], ["Mg", 0.3431, 0.1182, 0.7761], ["Mg", 0.7052, 0.2579, 0.6208], ["Mg", 0.3752, 0.9357, 0.3653], ["Mg", 0.6811, 0.7357, 0.3098], ["O", 0.4164, 0.3194, 0.7636], ["Mg", 0.4331, 0.2505, 0.5652], ["Mg", 0.1309, 0.9911, 0.3811], ["Mg", 0.1267, 0.4126, 0.8507], ["O", 0.4522, 0.6001, 0.6454], ["Mg", 0.5199, 0.889, 0.2698], ["O", 0.2694, 0.0959, 0.5298], ["O", 0.1041, 0.8149, 0.5389], ["Mg", 0.4002, 0.9847, 0.8564], ["O", 0.3776, 0.6982, 0.2629], ["O", 0.6437, 0.2962, 0.6846], ["O", 0.8368, 0.7589, 0.2636], ["O", 0.1418, 0.0187, 0.754], ["O", 0.9611, 0.7298, 0.6993], ["O", 0.012, 0.1864, 0.6953], ["O", 0.9429, 0.0401, 0.536], ["O", 0.5333, 0.9831, 0.9045], ["Ba", 0.9793, 0.6182, 0.6098], ["O", 0.1593, 0.9624, 0.2295], ["O", 0.7973, 0.253, 0.33], ["O", 0.9871, 0.7993, 0.3653], ["O", 0.3386, 0.8229, 0.811], ["Mg", 0.3322, 0.7285, 0.4411], ["O", 0.6432, 0.2581, 0.4506], ["O", 0.3024, 0.5418, 0.7801], ["O", 0.2273, 0.8112, 0.6421], ["O", 0.3216, 0.0473, 0.4099], ["O", 0.3057, 0.5446, 0.8821], ["O", 0.7043, 0.0679, 0.6283], ["Ba", 0.1151, 0.6269, 0.7665], ["O", 0.4107, 0.2066, 0.2727], ["Mg", 0.153, 0.1722, 0.6467], ["O", 0.5178, 0.1287, 0.8056], ["O", 0.3714, 0.3874, 0.5328], ["Mg", 0.0376, 0.8401, 0.2934], ["Mg", 0.1969, 0.6749, 0.2761], ["Mg", 0.1611, 0.907, 0.6952], ["Mg", 0.7614, 0.352, 0.3901], ["Mg", 0.5559, 0.0156, 0.5664], ["Mg", 0.6155, 0.2513, 0.2987], ["O", 0.96, 0.4869, 0.3885], ["O", 0.0975, 0.2469, 0.8144], ["Mg", 0.2697, 0.3549, 0.7782], ["Mg", 0.4088, 0.6947, 0.8306], ["O", 0.0721, 0.302, 0.4806], ["O", 0.4759, 0.5351, 0.3105], ["Mg", 0.7596, 0.3319, 0.5145], ["Mg", 0.6717, 0.2531, 0.7551], ["O", 0.1762, 0.2874, 0.2301], ["O", 0.9119, 0.3437, 0.6037], ["O", 0.4433, 0.4794, 0.2048], ["Mg", 0.2871, 0.6719, 0.6262], ["O", 0.7293, 0.1387, 0.5263], ["O", 0.6774, 0.7076, 0.3849], ["O", 0.1693, 0.4844, 0.3081], ["Mg", 0.486, 0.9586, 0.7613], ["O", 0.094, 0.0569, 0.313], ["H", 0.161, 0.9371, 0.1945], ["H", 0.5163, 0.5712, 0.1946], ["H", 0.4108, 0.8958, 0.1875], ["H", 0.2135, 0.307, 0.1958], ["H", 0.323, 0.5594, 0.9179], ["H", 0.6167, 0.5072, 0.8966], ["H", 0.5401, 0.9008, 0.8959], ["H", 0.2462, 0.0997, 0.875]]}, "definitions": "The barrier for holes is the channel's valence edge less the insulator's, and that for electrons is the insulator's conduction edge less the channel's. By our own rule, the glass's valence edge passes over one filled level for every 20 anions, which in oxides usually puts it 0.2 to 0.7 eV under the highest, and with nitrogen can put it further. Its conduction edge passes over up to as many empty levels that are spread over fewer than ten atoms.", "run_times": ["r²SCAN and HSE06 on the channel in our DFT code, 2 runs (3 to 12 atoms): 8 to 30 s each on 16 vCPUs (AMD EPYC, Intel Xeon).", "melt, quench and vibrations of the glass with PET-MAD, 6 runs (126 atoms): 1,960 to 3,613 s each on 4 vCPUs (AMD EPYC).", "r²SCAN relaxation of the glass in our DFT code, 6 runs (126 atoms): 153 to 312 s each on 16 vCPUs (AMD EPYC, Intel Xeon).", "levels of the glass in our DFT code, once with HSE06 and twice with dielectric-dependent PBE0, 6 runs (126 atoms): 444 to 692 s each on 16 vCPUs (AMD EPYC).", "melt and quench of the film with PET-MAD, 16 runs (152 atoms): 1,281 to 3,345 s each on 4 vCPUs (AMD EPYC, Intel Xeon).", "relaxation of the sheet on the film with PET-MAD and D3, 16 runs (188 atoms): 494 to 800 s each on 4 vCPUs (AMD EPYC).", "r²SCAN+rVV10 relaxation of the stack in our DFT code, 16 runs (188 atoms): 93 to 398 s each on 16 vCPUs (AMD EPYC, Intel Xeon)."]}